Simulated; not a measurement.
{"formula": "Cu2HfTe3", "space_group": "C2/m", "property": "electronic permittivity and Born charges", "method": {"name": "HSE06 perturbation theory, with the ions held, on the structure from r²SCAN", "program": "dft", "known_error": "In our tests of HSE06 on 19 crystals without moments, the electronic permittivity was typically 2% from the measured one, and at worst 35% too low."}, "notes": ["The structure's stability wasn't tested in HSE06.", "The remaining notes are on the crystal's structure and ground state.", "The ground state's two gaps alone don't show whether spin–orbit coupling has inverted the bands.", "r²SCAN puts Cu's and Ag's filled d levels too high, so such a compound's gap is typically 0.6 to 1.1 eV too narrow, and can close."], "caution": "Some of these results are doubtful; see the notes after them.", "values": {"electronic_permittivity": null, "refractive_index": null, "principal_refractive_indices": null, "birefringence": null, "reflectance_below_the_gap": null, "electronic_polarisability_Å3_per_formula_unit": null, "electronic_permittivity_tensor": null, "born_charges_e": null}, "structure": {"cell": {"a": 20.421, "b": 4.079, "c": 7.314, "beta": 98.89}, "sites": [["Cu", "4i", 0.0487, 0, 0.1492], ["Cu", "4i", 0.2859, 0, 0.5752], ["Hf", "4i", 0.3535, 0, 0.9469], ["Te", "4i", 0.0807, 0, 0.8226], ["Te", "4i", 0.2496, 0, 0.2176], ["Te", "4i", 0.4152, 0, 0.6389]], "relaxed_in": "r²SCAN", "starting_structure": "a measured one from the Crystallography Open Database"}, "ground_state": {"method": "r²SCAN", "program": "dft", "energy_above_hull_meV_per_atom": 0, "magnetic_order": "none"}, "notes_on_the_results": {"notes": ["The numbers that follow are only as calculated, and are too unsure to count as results. The response to a field didn't converge with the k-points of our usual mesh, and no finer one was run.", "Electronic permittivity ε∞, with the ions held: 11.35 along b, and from 9.18 to 10.17 in the plane of a and c, with a mean of 10.24. Well below the gap and above the vibrations, the mean gives a refractive index of 3.199, and the birefringence is 0.339.", "Born charges in e, as means over directions: Cu1 +0.34 (principal values +0.14, +0.15 and +0.73), Cu2 +0.75 (principal values +0.44, +0.88 and +0.92), Hf +3.78 (principal values +2.77, +3.06 and +5.52), Te1 −1.76 (principal values −2.92, −1.77 and −0.58), Te2 −2.13 (principal values −2.95, −1.92 and −1.54), Te3 −0.98 (principal values −1.47, −0.78 and −0.68).", "Where the gap without exact exchange is narrow or closed, as it is here, HSE06's electronic permittivity can be far off.", "Spin–orbit coupling may invert the bands, and these values, which leave it out, could then be far off."]}, "run_times": {"this_property": ["HSE06 single point (12 atoms, 36 k-points): 35 s on 16 vCPUs (AMD EPYC).", "HSE06 DFPT permittivity and Born charges with their ground state (12 atoms, 36 k-points): 24 min on 32 vCPUs (AMD EPYC).", "Together these used 13 vCPU-hours."]}}